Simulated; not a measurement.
{"formula": "Cs3LaBr6", "space_group": "C2/c", "property": "surface energy and band edges", "of": {"face": "(0 0 1)", "terminations": ["Br, with Cs (out of CsBr) at 0.29 Å and Cs at 1.19 Å beneath it as cut", "Br (out of CsBr), with Br at 0.70 Å, La at 1.12 Å, Br at 1.53 Å, Br at 1.88 Å, CsBr at 2.20 Å, Cs at 3.06 Å, Br at 3.54 Å, CsBr2 at 3.81 Å, La at 4.48 Å, CsBr2 at 5.15 Å, Br at 5.43 Å, Cs at 5.90 Å and CsBr at 6.76 Å beneath it as cut"]}, "method": {"name": "r²SCAN+rVV10 on a slab", "program": "dft"}, "notes": ["The cut isn't flat, but goes round some atoms.", "The cut breaks 11.5 Cs–Br (3.51 to 4.11 Å) and 0.8 La–Br (2.95 Å) bonds per nm², for the two new faces together.", "The slab's two sides differ, so its energy and stress are their means, and any pair of numbers is in the order of the terminations.", "The slab is bare and stoichiometric. A learned potential (PET-OMat) chose its cut.", "The remaining notes are on the crystal's structure and ground state.", "The gap of a halide in r²SCAN+rVV10 is typically 25 to 35% too narrow, by our tests."], "caution": "Some of these results are doubtful; see the notes after them.", "values": {"mean_surface_energy_J_per_m2": null, "ionisation_energy_eV": null, "electron_affinity_eV": null}, "structure": {"cell": {"a": 28.416, "b": 8.59, "c": 13.624, "beta": 98.93}, "sites": [["Cs", "8f", 0.049, 0.2054, 0.9221], ["Cs", "8f", 0.1565, 0.1835, 0.6449], ["Cs", "8f", 0.159, 0.3238, 0.2961], ["La", "4c", 0.25, 0.25, 0], ["La", "4e", 0, 0.2985, 0.25], ["Br", "8f", 0.058, 0.2597, 0.4433], ["Br", "8f", 0.0606, 0.0561, 0.1798], ["Br", "8f", 0.0599, 0.444, 0.6991], ["Br", "8f", 0.1725, 0.038, 0.9171], ["Br", "8f", 0.17, 0.4511, 0.0308], ["Br", "8f", 0.2495, 0.1085, 0.197]], "relaxed_in": "r²SCAN+rVV10", "starting_structure": "a calculated one from the Materials Project", "slab": {"atoms": 80, "thickness_A": 26.9, "surface_cell": {"a": 8.59, "b": 14.84, "gamma": 73.2}}}, "ground_state": {"method": "r²SCAN+rVV10", "program": "dft", "energy_above_hull_meV_per_atom": 16, "magnetic_order": "none"}, "notes_on_the_results": {"notes": ["Those differ slightly, which adds to the error of any difference between the runs, and can by itself fail a check.", "As cut, the slab has an electric field inside, from a polar cut or from charge that passes between its sides, and it wasn't relaxed. Another termination of this face needn't have one. Such a field tilts a slab's levels, and makes its energy depend on its thickness. So its figures are unreliable, and none is given as a value.", "The remaining notes are on the crystal's structure and ground state.", "Another structure of this formula, one built by analogy with a form of Cs₃LaI₆, in space group P4_2/m, lies 5 meV per atom below the crystal."], "on_the_method": {"known_error": "None applies, since it gives no value."}}, "run_times": {"this_property": ["The learned potential PET-OMat, first guess at the structure, which DFT may not use (40 atoms): 13 s on 4 vCPUs (Intel Xeon).", "The learned potential PET-OMat, screening and relaxations of candidate slabs, 3 runs (at most 128 atoms): from 1.9 min (1 face) to 9.0 min (16 faces) on 16 vCPUs (Intel Xeon), summing to 13 min.", "r²SCAN+rVV10 relaxation in a fixed cell, 7 runs (cell with vacuum): from 47 s (40 atoms, 4 k-points, 5 steps) to 4.5 min (160 atoms, 2 k-points, 9 steps) on 16 vCPUs (AMD EPYC), summing to 15 min.", "r²SCAN+rVV10 single point, 19 runs: from 12 s (40 atoms, 12 k-points) to 8.9 min (80 atoms, 28 k-points, cell with vacuum) on 16 vCPUs, summing to 36 min.", "r²SCAN+rVV10 single point with band energies, 5 runs: from 12 s (40 atoms, 6 k-points, bands at 1 k-point) to 6.5 min (160 atoms, 4 k-points, bands at 14 k-points, cell with vacuum) on 16 vCPUs (AMD EPYC), summing to 13 min.", "HSE06 single point (40 atoms, 4 k-points): 21 s on 32 vCPUs (AMD EPYC).", "HSE06 single point (40 atoms, 2 k-points, cell with vacuum): 45 s on 16 vCPUs (AMD EPYC).", "r²SCAN+rVV10 single point (80 atoms, 6 k-points, cell with vacuum): 13 min on 16 vCPUs (AMD EPYC).", "r²SCAN+rVV10 single point (80 atoms, 28 k-points, cell with vacuum): 12 min on 32 vCPUs (AMD EPYC).", "Together these used 31 vCPU-hours.", "These runs were for 7 cuts of its faces together."]}}